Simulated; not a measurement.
{"formula": "C10H16CoO10", "space_group": "P-1", "property": "magnetic ground state among collinear orders", "method": {"name": "r²SCAN+U+rVV10 (U = 2.3 eV on Co)", "program": "dft", "known_error": "On oxides and halides with a U in our tests, it told rightly whether a magnet has a net moment or is an antiferromagnet in 158 of 184, missed measured ordered moments by 0.3 μB on average, and gave an order to 10 of 11 that really have none. Its competing phases and elements may have used one too. Put on one zero, their energies agreed within 0.13 meV per atom in nine of ten, but about one magnetic run in fifty ended in another state."}, "notes": ["The moments are spins alone, and a site's is that within a sphere whose radius is about 0.4 of its atom's shortest bond.", "In our tests on oxides, the gap in r²SCAN with a U missed measured ones by 0.5 eV on average, and was about as often too wide as too narrow."], "caution": "Some of these results are doubtful; see the notes after them.", "values": {"magnetic_order": "ferromagnetic", "kind_of_order_is_decided_in_this_method": false, "net_moment_μB_per_formula_unit": 3.0, "magnetisation_T": 0.11, "site_moments_μB": {"Co": 2.64}, "list_of_orders": [{"order": "spins opposed in all of the Co–Co pairs at 4.82 Å, none at 5.57 Å and none at 11.72 Å", "energy_meV_per_magnetic_atom": -0.4}, {"order": "spins opposed in all of the Co–Co pairs at 4.82 Å, none at 5.57 Å and all at 11.72 Å", "energy_meV_per_magnetic_atom": -0.4}, {"order": "spins opposed in none of the Co–Co pairs at 4.82 Å, all at 5.57 Å and none at 11.72 Å", "energy_meV_per_magnetic_atom": -0.4}, {"order": "spins opposed in none of the Co–Co pairs at 4.82 Å, all at 5.57 Å and all at 11.72 Å", "energy_meV_per_magnetic_atom": -0.4}, {"order": "parallel spins", "energy_meV_per_magnetic_atom": 0}]}, "structure": {"cell": {"a": 4.816, "b": 5.573, "c": 11.721, "alpha": 93.82, "beta": 93.57, "gamma": 95.48}, "sites": [["Co", "1a", 0, 0, 0], ["H", "2i", 0.0329, 0.7011, 0.6459], ["H", "2i", 0.1594, 0.6915, 0.842], ["H", "2i", 0.2137, 0.366, 0.9232], ["H", "2i", 0.2794, 0.7268, 0.3897], ["H", "2i", 0.3344, 0.3673, 0.5108], ["H", "2i", 0.3951, 0.916, 0.849], ["H", "2i", 0.4528, 0.2943, 0.0132], ["H", "2i", 0.4963, 0.5691, 0.2988], ["C", "2i", 0.018, 0.8324, 0.5819], ["C", "2i", 0.1903, 0.2054, 0.5066], ["C", "2i", 0.1875, 0.7521, 0.2109], ["C", "2i", 0.2096, 0.0376, 0.5893], ["C", "2i", 0.3945, 0.7362, 0.3122], ["O", "2i", 0.0301, 0.3926, 0.7954], ["O", "2i", 0.2628, 0.8206, 0.8926], ["O", "2i", 0.2489, 0.9081, 0.1408], ["O", "2i", 0.2556, 0.3192, 1.0019], ["O", "2i", 0.4059, 0.0589, 0.6792]], "relaxed_in": "r²SCAN+U+rVV10 (U = 2.3 eV on Co)", "starting_structure": "a measured one from the Crystallography Open Database"}, "ground_state": {"method": "r²SCAN+U+rVV10", "program": "dft", "energy_above_hull_meV_per_atom": 147}, "notes_on_the_results": {"notes": ["By their coarse meshes of k-points, the list's energies can be several meV off.", "The lowest orders that were compared lie within 1 meV per magnetic atom of each other, so in this method the crystal would order only below about 10 K, if at all, unless other pairs of spins couple more strongly.", "Its volume ends 6% smaller than in the measured structure from which it began. The calculation leaves out thermal and zero-point expansion.", "The lowest calculated mixture of competing phases rests on the fitted energy of Co, with which that metal's compounds are usually off by 0.1 eV for each of its atoms, and seldom by over 0.3. Alloys and other metal-rich compounds of Co are left out in r²SCAN+U+rVV10, and one of them might lower the mixture.", "The magnetic order is undecided, since the lowest states are too close to rank with confidence. One of them has opposed spins and no net moment, and the values are for another.", "No state is clearly lower than this one, of those found from nine collinear starts. The list's distances and energies, per Co, are from rougher runs with fewer k-points, on the structure relaxed from parallel spins. With the full k-points, and relaxed only where that promised a gain, the best other state lies 0.4 meV per Co lower. That is so slight that parallel spins are shown by convention. The list leaves out further states, from −0.2 up.", "The electrons with a U may settle in several states, and this is the lowest that a search found in this cell."]}}